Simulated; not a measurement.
{"step": "Ta(cyclo[CCHCHCHCH])* → Ta* + cyclo[CCHCHCHCH]*", "face": "ε-TaN(10-11)", "about": "Part of a network of reactions for the thermal atomic layer deposition of TaN on itself. The slab was cut from the crystal at rev-vdW-DF2's lattice (a = 5.210, c = 2.913 Å), and is 9.2 Å thick, with its lowest 58% of atoms held and N outermost. In rev-vdW-DF2 it had the lowest surface energy of 12 endings with the film's own formula, of 4 low-index faces that aren't polar, each in its smallest cell. In rev-vdW-DF2's tests of this slab with Cl, CO and an adatom, a finer k-mesh than the energies' moved an energy of adsorption by up to 0.02 eV (0.7%), a wider cell (where the site was the same) by 0.006 eV (0.3%), and more held layers by 0.03 eV (1.1%), where the percentages are of those energies' mean size. Vibrations are taken on a rigid slab, so by the reduced mass the stretch of a bond to one of its N, other than H's, can be a quarter or more too low. The film is taken to be this form of the crystal, though it may grow in another, or be amorphous.", "method": "Plane-wave PAW DFT in our DFT code. rev-vdW-DF2 made the structures and vibrations, from starts that learned potentials proposed, and r²SCAN+rVV10, optB88-vdW and RPBE are single points on those structures. optB88-vdW is close kin to rev-vdW-DF2, so their agreement shows little, and RPBE has no dispersion, so it binds large fragments too weakly. A star marks what is adsorbed. Each fragment is alone in its cell on a clean face, where a film that grows is crowded and rough. Energies are electronic, with no zero-point energy unless they say so. The slab is Ta48N48, with its lowest 56 atoms held, in a cell of 1.12 nm² by 27.5 Å, with a dipole correction. Its k-mesh is 2×2 shifted for structures and 3×3 shifted for energies, which are extrapolated from a Gaussian smearing of 0.2 eV. Each energy had a search for lower electronic states. rev-vdW-DF2's also tested for a magnet, and the other methods have spin only where it found one. Wavenumbers are with the slab held still, so by the reduced mass the stretch of a bond to one of its atoms is too low, by up to about half where that atom is much the lighter. Reactants and products are each at their lowest found, and apart, from runs that aren't among those timed here. Atoms count as bonded within 1.22 times the sum of their covalent radii plus 0.1 Å, and hollows of different stacking aren't told apart.", "search": "The learned potential PET-MAD began 32 scans, and refined the lowest, which it also tried at 24 other places. Another learned potential climbed from 32 copies of the lowest tops. DFT tried 2 of the lowest paths, and a lower one may exist. Moves between sites and conformers are taken to be faster than the step. One calculator jumped between all these structures, which is the likely cause of any warning on its trajectory's energy.", "known_errors": ["Against 15 barriers of small molecules on Ru, Rh, Ir and NiAl, derived from measurements (three are those of functionals that match molecular beams, one of them RPBE), the mean absolute error was 0.41 eV (46% of the mean size) in rev-vdW-DF2, 0.50 (55%) in r²SCAN+rVV10, 0.35 (39%) in optB88-vdW and 0.16 (18%) in RPBE. On average rev-vdW-DF2 put the 7 from the gas 0.56 eV (77%) too low, the 5 splittings on the surface 0.29 eV (31%) too low and the 3 recombinations 0.28 eV (22%) too high. In rev-vdW-DF2, 29 differences between them of over 0.2 eV (0.87 on average) were 58% off, and 86% had the right sign. So rev-vdW-DF2 missed our pass mark (0.2 eV and 25%, with differences under 50% off and 85% right in sign). RPBE met it. Trends between faces are barely tested. No measured case had a halogen, a precursor or a large ligand, or was on Mo or a silicide.", "In all 26 whole reactions that were checked against tabulated enthalpies (of metal halides, carbonyls and RuO₄), all four methods put the way from the gaseous precursor to the film too far uphill, by a mean 1.6 to 1.9 eV a molecule (47% to 57% of the mean size). Their spread doesn't show this error, and how it's shared among the steps is unknown.", "A random 162 steps were searched again on PET-MAD alone, about three times as hard and from another seed. In rev-vdW-DF2 its top was over 0.1 eV lower (about 14% of a typical barrier) in 24, and that much higher in 11. Only 10 of the lower ones were converged saddles that lead to the products, and those were at most 0.5 eV lower.", "As a test of the program alone, VASP made r²SCAN+rVV10 single points on the same structures for 1099 steps of smaller fragments without spin. Its barriers differed from our DFT code's by a mean 0.004 eV (0.6% of their mean size), and by at most 0.03."], "outcome": "The top is a saddle that was converged on DFT's forces, with a negative curvature along its mode. DFT relaxations from its two sides gave the structures before and after it. Those could stop at 0.05 eV/Å, so either may be a shelf and no true minimum.", "top_above_the_reactants_eV": {"rev-vdW-DF2": 2.51, "r²SCAN+rVV10": 2.64, "optB88-vdW": 2.4, "RPBE": 2.61, "range": "0.24 eV, 9% of their mean size (0.24 eV without RPBE)"}, "reaction_energy_eV": {"rev-vdW-DF2": 0.98, "r²SCAN+rVV10": 1.06, "optB88-vdW": 0.93, "RPBE": 1.26, "range": "0.33 eV, 31% of their mean size (0.13 eV without RPBE)", "signs": "agree"}, "rates": {"about": "By transition-state theory, at kT/h over the highest in free energy of the top and the two sides, with no tunnelling, diffusion or count of equivalent paths. Where two fragments meet, a constant is per site, and is to be multiplied by both coverages. The adsorbate's atoms vibrate harmonically on a rigid slab, with imaginary modes and those under 50 cm⁻¹ raised to that, which understates the entropy of what is loosely bound.", "°C": [200, 300, 400], "forward": {"rev-vdW-DF2_zero_point_change_to_the_top_eV": -0.05, "rev-vdW-DF2_prefactor_over_the_top_at_300_°C_per_s": "2.7e+13", "log10_rate_constant_per_s": {"rev-vdW-DF2": [-12.8, -8.2, -4.9], "r²SCAN+rVV10": [-14.2, -9.4, -5.9], "optB88-vdW": [-11.6, -7.2, -4.1], "RPBE": [-13.9, -9.1, -5.7], "range": [2.6, 2.2, 1.8], "range_without_RPBE": [2.6, 2.2, 1.8]}}, "backward": {"rev-vdW-DF2_zero_point_change_to_the_top_eV": -0.08, "rev-vdW-DF2_prefactor_over_the_top_at_300_°C_per_s": "2.5e+13", "log10_rate_constant_per_s": {"rev-vdW-DF2": [-2.0, 0.7, 2.6], "r²SCAN+rVV10": [-2.6, 0.2, 2.2], "optB88-vdW": [-1.5, 1.2, 3.1], "RPBE": [-0.1, 2.3, 4.0], "range": [2.5, 2.1, 1.8], "range_without_RPBE": [1.1, 1.0, 0.9]}}}, "in_rev-vdW-DF2": {"apart": {"Ta(cyclo[CCHCHCHCH])*": "Ta to 2 N and 4 Ta; C to 1 Ta (×2)", "Ta*": "Ta to 2 N and 4 Ta", "cyclo[CCHCHCHCH]*": "C to 2 Ta (×2); C to 1 Ta (×3)"}, "along_the_path": {"before": {"eV_against_the_top_on_the_structures_mesh": -0.43, "parting_Ta1–C7_Å": 2.27, "bonded": "Ta to 2 N and 3 Ta; C to 1 Ta (×2); C to 3 Ta"}, "top": {"eV_against_the_top_on_the_structures_mesh": 0.0, "parting_Ta1–C7_Å": 3.62, "bonded": "Ta to 2 N and 4 Ta; C to 1 Ta; C to 2 Ta; H to 1 Ta"}, "after": {"eV_against_the_top_on_the_structures_mesh": -1.4, "parting_Ta1–C7_Å": 4.25, "bonded": "Ta to 2 N and 4 Ta; C to 2 Ta (×2); C to 1 Ta (×3)"}}, "at_the_top": {"bonds_to_the_slab_Å": {"Ta1–N(s)": [1.98, 2.02], "Ta1–Ta(s)": [2.79, 2.83, 3.01, 3.35], "C2–Ta(s)": [2.08], "C3–Ta(s)": [2.41, 2.57], "H4–Ta(s)": [2.26]}, "own_bonds_Å": {"C2–C3": 1.48, "C3–C5": 1.46, "C5–C7": 1.39, "C2–C9": 1.4, "C7–C9": 1.44}, "bader_charge_e": -0.07, "bader_charges_e": {"Ta1": 0.87, "C2": -0.48, "C3": -0.39, "C5": -0.06, "C7": -0.08, "C9": -0.05}, "work_function_eV": {"clean": 4.28, "with_it": 3.93}, "d_band_centre_of_the_bonded_atoms_when_clean_eV": 0.94, "largest_move_of_a_slab_atom_Å": 0.15, "wavenumbers_cm-1": "29i 57 82 125 137 158 183 246 383 560 642 720 794 798 823 833 871 916 988 1030 1075 1120 1200 1325 1334 1441 2863 3075 3093 3103", "structure_Å": "Ta1 0.00 0.00 0.93; C2 -3.25 -3.14 1.44; C3 -2.04 -3.94 1.11; H4 -2.22 -5.03 0.98; C5 -1.02 -3.58 2.08; H6 -0.06 -4.09 2.21; C7 -1.54 -2.60 2.92; H8 -1.02 -2.15 3.77; C9 -2.89 -2.32 2.51; H10 -3.51 -1.53 2.93; Ta(s) -1.73 0.26 -1.30; Ta(s) 0.31 -2.40 -0.87; Ta(s) 0.25 2.82 -0.86; N(s) 0.33 0.77 -0.91; Ta(s) 2.41 0.16 -0.48; N(s) -1.21 -1.30 0.06; Ta(s) -2.94 -2.34 -0.46; Ta(s) -1.64 -4.98 -1.21"}}, "run_times": ["a search for a fragment's poses with the learned potential PET-MAD (106 atoms): 983 s on 16 vCPUs (AMD EPYC).", "a search for a step's saddles with the learned potential PET-MAD (106 atoms): 2,713 s on 16 vCPUs (Intel Xeon).", "rev-vdW-DF2 search for a saddle and its ends in our DFT code, with the learned potential PET-MAD choosing the steps, 2 runs (106 atoms): 1,075 to 4,304 s each on 16 vCPUs (AMD EPYC, Intel Xeon).", "rev-vdW-DF2 relaxation of a slab in our DFT code (96 atoms): 72 s on 16 vCPUs (AMD EPYC).", "rev-vdW-DF2 single point on a slab in our DFT code, with a search for lower electronic states, 3 runs (96 to 106 atoms): 88 to 913 s each on 16 vCPUs (AMD EPYC, Intel Xeon).", "r²SCAN+rVV10 single point on a slab in our DFT code, with a search for lower electronic states, 2 runs (96 to 106 atoms): 280 to 452 s each on 16 vCPUs (AMD EPYC).", "optB88-vdW single point on a slab in our DFT code, with a search for lower electronic states, 2 runs (96 to 106 atoms): 127 to 189 s each on 16 vCPUs (AMD EPYC, Intel Xeon).", "RPBE single point on a slab in our DFT code, with a search for lower electronic states, 2 runs (96 to 106 atoms): 103 to 430 s each on 16 vCPUs (Intel Xeon).", "searches for saddles and their ends with a learned potential, and not DFT (106 atoms): 35 s on one shared H100.", "rev-vdW-DF2 force constants of an adsorbate by finite differences in our DFT code, 2 runs (106 atoms): 1,032 to 1,168 s each on 16 vCPUs (AMD EPYC, Intel Xeon)."]}